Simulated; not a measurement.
{"formula": "Na3AgO2", "space_group": "Ibam", "property": "orbital make-up of the electronic states", "method": {"name": "r²SCAN, with Löwdin's projections of the states", "program": "our DFT code", "known_error": "In our tests on 61 crystals, our DFT code and VASP agreed within 0.05 eV on a centre and 1 point on a share nine times in ten, but another choice of orbitals often changes a share by 10 to 60% of itself, and typically moves a centre by 0.1 eV, or by 0.3 for an early metal's d and 0.7 for a metal's p."}, "notes": ["Our DFT code projects the states on free atoms' orbitals, made orthogonal by Löwdin's method, and our own script averages over energy, so counts and shares are approximate.", "A shell's centre is the mean energy of the middle 80% of its filled states, over all its element's atoms, and its marks are the means around their 10% and 90% points. Its count includes its share of the bonds, so a formally empty shell has one too.", "What a shell has below the lowest energy that is counted, as in the 2s bands of N, O and F, is left out, so its count can be short.", "Energies are from the valence-band top, and states are counted down to −12 eV. A shell may have gaps between its marks, so its centre is a mean and needn't be a level. Weight in a distant band can pull a mark far out, and the centre too.", "The shares of the highest filled and the lowest empty state are means over any states that are degenerate with them. Those within 0.3 eV can differ, since a flatter band nearby can outweigh that state.", "The remaining notes are on the crystal's structure and ground state.", "r²SCAN puts Cu's and Ag's filled d levels too high, so such a compound's gap is typically 0.8 to 1.5 eV too narrow, and can close."], "caution": "Some of these results are doubtful; see the notes after them.", "values": {"filled_shells": {"Ag 4d": {"electrons_per_atom": 9.7, "centre_eV": -3.79, "lower_mark_eV": -4.6, "upper_mark_eV": -1.7}, "O 2p": {"electrons_per_atom": 5.3, "centre_eV": -1.95, "lower_mark_eV": -4.2, "upper_mark_eV": -0.9}}, "shares_within_0.3_eV_of_the_valence_band_top_percent": {"O 2p": 43, "Ag 4d": 43, "the rest": 15}, "shares_within_0.3_eV_of_the_conduction_band_bottom_percent": {"O 2p": 18, "Ag 4d": 16, "the rest": 66}, "shares_of_the_highest_filled_state_percent": {"O 2p": 45, "Ag 4d": 43, "the rest": 12}, "shares_of_the_lowest_empty_state_percent": {"Ag 4d": 18, "O 2p": 16, "the rest": 66}}, "structure": {"cell": {"a": 5.432, "b": 10.843, "c": 5.882}, "sites": [["Na", "4a", 0, 0, 0.25], ["Na", "8g", 0, 0.2604, 0.25], ["Ag", "4d", 0.5, 0, 0], ["O", "8j", 0.2258, 0.1353, 0]], "relaxed_in": "r²SCAN", "starting_structure": "a measured one from the Crystallography Open Database"}, "ground_state": {"method": "r²SCAN", "program": "our DFT code", "energy_above_hull_meV_per_atom": 0, "magnetic_order": "none"}, "notes_on_the_results": {"notes": ["The rest of the states lies in shells that aren't named, such as most elements' outer s, or in no orbital, as between the atoms. At the conduction-band bottom it is so large that the named shells are a poor description. Most metals' empty p shells aren't projected on, so their neighbours' counts and shares take in part of that weight.", "The remaining notes are on the crystal's structure and ground state.", "Learned potentials relaxed some other structures of this formula and put them higher, and DFT didn't calculate them, so one may still be lower."]}, "run_times": {"this_property": ["Our DFT code, r²SCAN single point with density of states (12 atoms, 5×5×5 k-mesh, 12×12×12 k-mesh for the density of states): 17 s on 16 vCPUs (AMD EPYC)."]}}